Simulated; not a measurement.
{"formula": "LaCoCuGa2", "space_group": "P4/nmm", "property": "electric field gradients and quadrupole couplings", "method": {"name": "r²SCAN", "program": "dft", "known_error": "In our tests on 74 crystals, none a known magnet or with a U, 83 quadrupole couplings lay typically 10% from the measured ones, but small ones can be far off, and in four salts with nearly degenerate d orbitals Fe's Mössbauer splittings were mostly 1.6 to 3 times too large."}, "notes": ["The gradients are for atoms at rest. Vzz is the tensor's principal value of largest size. A coupling is the size of eQVzz/h, for the isotope's tabulated quadrupole moment Q (Stone, IAEA, INDC(NDS)-0833, 2021). A site's number counts its element's sites in the structure's order.", "The gradients are those of the magnetic state, whose order, uneven filling of the orbitals or slight distortion can give a site a gradient or an asymmetry that the structure's symmetry forbids. Where it makes a site's atoms differ, the largest is given. An NQR line leaves out the hyperfine field of that order, which would split it.", "The remaining notes are on the crystal's structure and ground state.", "r²SCAN puts the magnetic metals Cr, Fe and Co too low in energy beside many of their compounds, so one that has been made can seem unstable, most of all where that element is among its competing phases.", "r²SCAN can give a metal moments that are too large, or that the real one lacks, and can choose the wrong order."], "caution": "Some of these results are doubtful; see the notes after them.", "values": {"sites": {"La": {"Vzz_1e21_V_per_m2": 3.7, "asymmetry": 0.0, "isotope": "139La", "quadrupole_coupling_size_MHz": 18.4, "highest_NQR_line_MHz": 3.95}, "Co": {"Vzz_1e21_V_per_m2": -1.44, "asymmetry": 0.0, "isotope": "59Co", "quadrupole_coupling_size_MHz": 14.6, "highest_NQR_line_MHz": 3.13}, "Cu": {"Vzz_1e21_V_per_m2": 1.9, "asymmetry": 0.0, "Vzz_axis": "along c", "isotope": "63Cu", "quadrupole_coupling_size_MHz": 10.1, "highest_NQR_line_MHz": 5.06}, "Ga1": {"Vzz_1e21_V_per_m2": 4.02, "asymmetry": 0.0, "isotope": "69Ga", "quadrupole_coupling_size_MHz": 16.6, "highest_NQR_line_MHz": 8.31}, "Ga2": {"Vzz_1e21_V_per_m2": -1.84, "asymmetry": 0.0, "isotope": "69Ga", "quadrupole_coupling_size_MHz": 7.62, "highest_NQR_line_MHz": 3.81}}}, "structure": {"origin_choice": 2, "cell": {"a": 4.386, "c": 9.345}, "sites": [["La", "2c", 0.25, 0.25, 0.2403], ["Co", "2c", 0.25, 0.25, 0.6068], ["Cu", "2a", 0.75, 0.25, 0], ["Ga", "2b", 0.75, 0.25, 0.5], ["Ga", "2c", 0.25, 0.25, 0.8614]], "relaxed_in": "r²SCAN", "starting_structure": "a calculated one from the Open Quantum Materials Database"}, "ground_state": {"method": "r²SCAN", "program": "dft", "energy_above_hull_meV_per_atom": 124, "magnetic_order": "antiferromagnetic"}, "notes_on_the_results": {"notes": ["By Löwdin's projections, Cu's d orbitals hold 9.70 electrons, and dxy + dx²−y² − (dxz + dyz)/2 − dz² is +0.01, with z along the axis of Vzz. These counts move charge from anions to cations, so they compare only between sites with like neighbours, and to about 0.03 electron. A positive imbalance makes Vzz more positive, but uneven p orbitals, which aren't counted, often outweigh it.", "At La, Co, Ga1 and Ga2, a coarser mesh of k-points may change the gradient by up to a quarter, or by 0.04 × 10²¹ V/m² where it is small."]}, "run_times": {"this_property": ["r²SCAN single point with electric field gradients, 2 runs (20 atoms, spin-polarised): 33 s (256 k-points) and 59 s (512 k-points) on 16 vCPUs (AMD EPYC).", "r²SCAN single point (20 atoms, 256 k-points, spin-polarised): 56 s on 16 vCPUs (AMD EPYC).", "Together these used 39 vCPU-minutes."]}}